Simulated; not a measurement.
{"formula": "Hf2Pd9Ag", "space_group": "P4/mmm", "property": "relaxed structure and formation energy", "method": {"name": "r²SCAN", "program": "dft", "known_error": "On alloys and other crystals with few anions or none in our tests, it missed measured formation enthalpies by 0.05 eV per atom and volumes by 1.5% on average. Its competing phases and elements may have used any of our builds. Put on one zero, their energies agreed within 0.13 meV per atom in nine of ten, but about one magnetic run in fifty ended in another state."}, "notes": ["A learned potential took the relaxation's first steps, and DFT finished it. No distortion of lower symmetry was looked for, except any that an order of spins or orbitals brings, so the crystal may be unstable against one.", "The values with spin–orbit coupling rest on a further run, with no atom moved. All the others leave it out.", "The hull is built from a list of measured and predicted phases of these elements, in the same method. Most of those were relaxed by a learned potential and then loosely by DFT, which in a few left the potential's cell as it was.", "In our tests the cohesive energies of 22 transition metals missed by 0.4 eV per atom on average, and a compound carries its elements' errors in proportion.", "The states at the Fermi level are averaged over about 0.1 eV.", "A label such as Pd1 counts that element's sites, in the structure's order.", "The formation energy is relative to hcp Hf, fcc Pd (ferromagnetic in r²SCAN, unlike the real metal; the moments lower that metal by about 10 meV per Pd atom) and fcc Ag.", "Our list of phases has no other structure of this formula, so none was compared."], "structure": {"cell": {"a": 3.978, "c": 11.93}, "sites": [["Hf", "2g", 0, 0, 0.3287], ["Pd", "1c", 0.5, 0.5, 0], ["Pd", "2e", 0, 0.5, 0.5], ["Pd", "2h", 0.5, 0.5, 0.3362], ["Pd", "4i", 0, 0.5, 0.1711], ["Ag", "1a", 0, 0, 0]], "relaxed_in": "r²SCAN", "before_relaxation": {"source": "a calculated one from the Alexandria database", "space_group": "P4/mmm", "cell": {"a": 4.012, "c": 12.028}, "sites": [["Hf", "2g", 0, 0, 0.3288], ["Pd", "1c", 0.5, 0.5, 0], ["Pd", "2e", 0, 0.5, 0.5], ["Pd", "2h", 0.5, 0.5, 0.3364], ["Pd", "4i", 0, 0.5, 0.1714], ["Ag", "1a", 0, 0, 0]]}}, "values": {"formation_energy_eV_per_atom": -0.628, "energy_above_hull_meV_per_atom": 4, "cohesive_energy_eV_per_atom": 5.0, "band_gap_eV": 0.0, "states_at_fermi_level_per_eV_per_atom": 0.39, "unenhanced_sommerfeld_coefficient_mJ_per_K2_per_mol_of_atoms": 0.92, "density_g_per_cm3": 12.52, "volume_Å3_per_atom": 15.73, "magnetic_order": "none", "formation_energy_with_spin_orbit_eV_per_atom": -0.626, "band_gap_with_spin_orbit_eV": 0.0, "states_at_fermi_level_with_spin_orbit_per_eV_per_atom": 0.39, "dimensions_of_bonding": 3, "is_polar": false, "nearest_neighbours_Å": {"Hf–Pd": 2.74, "Pd–Pd": 2.79, "Pd–Ag": 2.81}, "neighbours": {"Hf": "12 Pd (4 at 2.74, 4 at 2.81 and 4 at 2.85 Å) [cuboctahedron]", "Pd1": "4 Ag at 2.81 Å and 8 Pd at 2.85 Å [cuboctahedron]", "Pd2": "8 Pd (4 at 2.79 and 4 at 2.81 Å) and 4 Hf at 2.85 Å [cuboctahedron]", "Pd3": "8 Pd (4 at 2.79 and 4 at 2.80 Å) and 4 Hf at 2.81 Å [cuboctahedron]", "Pd4": "2 Hf at 2.74 Å, 8 Pd (2 at 2.80, 4 at 2.81 and 2 at 2.85 Å) and 2 Ag at 2.85 Å [cuboctahedron]", "Ag": "12 Pd (4 at 2.81 and 8 at 2.85 Å) [cuboctahedron]"}, "shortest_distances_of_other_pairs_Å": {"Hf–Ag": 3.92, "Hf–Hf": 3.98, "Ag–Ag": 3.98}, "lowest_mixture_of_other_formulas": [{"formula": "Hf3Pd12Ag", "space_group": "P4/mmm", "share_of_atoms": 0.533, "formation_energy_eV_per_atom": -0.695, "structure_is_by_analogy": true}, {"formula": "HfPd5", "space_group": "Cmmm", "share_of_atoms": 0.4, "formation_energy_eV_per_atom": -0.64, "structure_is_from": "the Materials Project"}, {"formula": "PdAg3", "space_group": "P4/mmm", "share_of_atoms": 0.067, "formation_energy_eV_per_atom": -0.075, "structure_is_by_analogy": true}], "energy_above_that_mixture_meV_per_atom": 4}, "notes_on_the_results": {"notes": ["The relaxed crystal is itself among the listed phases, one from Alexandria.", "No lower state came from starting with parallel or opposed spins."]}, "run_times": {"relaxation_and_ground_state": ["The learned potential PET-MAD, first guess at the structure, which DFT may not use (12 atoms): 13 s on 4 vCPUs (AMD EPYC).", "r²SCAN single point, 9 runs (12 atoms): from 7 s (243 k-points, light settings) to 15 s (50 k-points, spin-polarised) on 4 vCPUs (AMD EPYC), summing to 98 s.", "r²SCAN single point, 3 runs (24 atoms, spin-polarised, light settings): from 12 s (98 k-points) to 19 s (128 k-points) on 16 vCPUs (AMD EPYC), summing to 45 s.", "r²SCAN relaxation, 2 runs (12 atoms, 4 steps): 11 s (196 k-points) and 14 s (486 k-points) on 16 vCPUs (AMD EPYC).", "r²SCAN single point with band energies (12 atoms, 256 k-points, bands at 126 k-points): 18 s on 16 vCPUs (AMD EPYC).", "r²SCAN single point with density of states (12 atoms, 150 k-points, 1,200-point k-mesh for the density of states): 9 s on 16 vCPUs (Intel Xeon).", "r²SCAN+SOC single point with density of states (12 atoms, 150 k-points, 1,200-point k-mesh for the density of states): 58 s on 16 vCPUs (AMD EPYC).", "Together these used 49 vCPU-minutes."]}}